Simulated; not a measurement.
{"formula": "Ca4N2ClF", "space_group": "R-3m", "property": "effective masses", "method": {"name": "r²SCAN without spin–orbit coupling or phonons, as the bare bands' conductivity masses, averaged over each edge's carriers at 300 K", "program": "The DFT code and BoltzTraP2 26.3.1", "known_error": "We have no test on bands as narrow as its holes', whose masses depend strongly on the functional, and whose real carriers often hop as small polarons, while in our tests the electrons' masses of 12 semiconductors were 8% off HSE06's."}, "notes": ["A carrier's mass is the harmonic mean over directions.", "The distance to the next band is the least at one k-point, among the states within 0.1 eV of the edge.", "Coordinates of k are in the reciprocal axes of the conventional cell.", "The remaining notes are on the crystal's structure and ground state.", "The gap in r²SCAN is typically 20 to 30% too narrow, by our tests."], "caution": "Some of these results are doubtful; see the notes after them.", "values": {"electron_mass_mₑ": 0.62, "electron_masses_by_direction_mₑ": {"in the ab plane": 0.6, "along c": 0.66}, "electron_density_of_states_mass_mₑ": 0.72, "effective_density_of_conduction_states_at_300_K_per_cm3": 1.5e+19, "conduction_bottom_at": "Γ", "distance_to_the_next_conduction_band_eV": 0.75, "hole_mass_mₑ": 6.0, "hole_masses_by_direction_mₑ": {"in the ab plane": 4.2, "along c": 38}, "hole_density_of_states_mass_mₑ": 30, "effective_density_of_valence_states_at_300_K_per_cm3": 4.1e+21, "valence_top_at": "zone-boundary point k = (0, 0.5, 1)", "distance_to_the_next_valence_band_eV": 0.0}, "structure": {"cell": {"a": 3.586, "c": 36.79}, "sites": [["Ca", "6c", 0, 0, 0.1237], ["Ca", "6c", 0, 0, 0.3899], ["N", "6c", 0, 0, 0.2432], ["Cl", "3a", 0, 0, 0], ["F", "3b", 0, 0, 0.5]], "relaxed_in": "r²SCAN", "starting_structure": "a calculated one, made by putting other elements into a structure from the Materials Project or the Crystallography Open Database and relaxing it with the learned potential PET-OMat"}, "ground_state": {"method": "r²SCAN", "program": "dft", "energy_above_hull_meV_per_atom": 6, "magnetic_order": "none"}, "notes_on_the_results": {"notes": ["HSE06 puts the valence top at Γ, so the holes' masses may differ from these."]}, "run_times": {"this_property": ["r²SCAN single point with band energies, 3 runs (8 atoms, 100 k-points): from 6 s (bands at 1 k-point) to 9 s (bands at 27 k-points) on 4 vCPUs (Intel Xeon), summing to 24 s.", "r²SCAN single point with band energies, 4 runs (8 atoms, 100 k-points): from 11 s (bands at 283 k-points) to 14 s (bands at 320 k-points) on 16 vCPUs (Intel Xeon), summing to 50 s.", "BoltzTraP2, band interpolation and Boltzmann transport (8 atoms, 6 bands, 560 irreducible k-points): 28 s on 4 vCPUs (AMD EPYC).", "Together these used 17 vCPU-minutes."]}}